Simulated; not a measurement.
{"formula": "In2CrPuO8", "space_group": "Cmmm", "property": "magnetic ground state among collinear orders", "method": {"name": "r²SCAN", "program": "dft", "known_error": "On compounds of Ce, Yb and the actinides in our tests, it told rightly whether a magnet has a net moment or is an antiferromagnet in 29 of 41, and gave moments to 30 of 43 that have no magnetic order."}, "notes": ["The moments are spins alone, and a site's is that within a sphere whose radius is about 0.4 of its atom's shortest bond.", "A label such as O1 counts that element's sites, in the structure's order.", "The values with spin–orbit coupling rest on a further run, with no atom moved and the spins started along c. All the others leave it out. A small change in an actinide's spin doesn't show that the coupling matters little.", "A partly filled 5f shell has several states in r²SCAN, and a calculation can end in one that is up to 0.1 eV per atom above the lowest, with another gap and another ranking of the magnetic orders.", "The moments on plutonium are the spins alone, without the orbital moment, which opposes the spin and is usually as large or larger. The real moments on plutonium, and their order, may be quite different, or they may vanish.", "r²SCAN puts the filled 5f levels of plutonium too high and the empty ones too low, so the real gap may be much wider than r²SCAN's, as it was by 1.5 to 2 eV in our tests of three dioxides."], "caution": "Some of these results are doubtful; see the notes after them.", "structure": {"cell": {"a": 6.696, "b": 6.876, "c": 6.418}, "sites": [["In", "4k", 0, 0, 0.2372], ["Cr", "2b", 0.5, 0, 0], ["Pu", "2c", 0.5, 0, 0.5], ["O", "4g", 0.223, 0, 0], ["O", "4h", 0.1969, 0, 0.5], ["O", "8n", 0, 0.3183, 0.2363]], "relaxed_in": "r²SCAN", "starting_structure": "a calculated one from the Alexandria database"}, "values": {"magnetic_order": "ferromagnetic", "kind_of_order_is_decided_in_this_method": true, "net_moment_μB_per_formula_unit": 4.0, "magnetisation_T": 0.32, "site_moments_μB": {"Cr": 1.65, "Pu": 2.26, "O1": -0.1, "O2": -0.06, "O3": -0.1}, "with_spin_orbit": {"sizes_of_spin_moments_μB": {"Cr": 1.65, "Pu": 2.09}, "net_spin_moment_μB_per_formula_unit": 3.89}, "without_it_on_the_same_k_points": {"sizes_of_spin_moments_μB": {"Cr": 1.65, "Pu": 2.26}, "net_spin_moment_μB_per_formula_unit": 4.0}, "list_of_orders": [{"order": "parallel spins", "energy_meV_per_magnetic_atom": 0}, {"order": "spins opposed in none of the Cr–Pu pairs at 3.21 Å, half of the Cr–Cr pairs at 4.80 Å and none at 6.88 Å", "energy_meV_per_magnetic_atom": 1.5}, {"order": "spins opposed in none of the Cr–Pu pairs at 3.21 Å, half of the Cr–Cr pairs at 4.80 Å and all at 6.88 Å", "energy_meV_per_magnetic_atom": 1.6}, {"order": "spins opposed in all of the Cr–Pu pairs at 3.21 Å, half of the Cr–Cr pairs at 4.80 Å and all at 6.88 Å", "energy_meV_per_magnetic_atom": 96}, {"order": "Cr opposed to Pu (spins opposed in all of the Cr–Pu pairs at 3.21 Å, none of the Cr–Cr pairs at 4.80 Å and none at 6.88 Å)", "energy_meV_per_magnetic_atom": 100}]}, "ground_state": {"method": "r²SCAN", "program": "dft", "energy_above_hull_meV_per_atom": 116}, "notes_on_the_results": {"notes": ["By their coarse meshes of k-points, the list's energies can be several meV off.", "This is the lowest state found from 18 collinear starts. The list's distances and energies, per Cr or Pu atom, are from rougher runs with fewer k-points, on the structure relaxed from parallel spins. With the full k-points, and relaxed only where that promised a gain, the best other state of short period (spins opposed in none of the Cr–Pu pairs at 3.21 Å, half of Cr–Cr at 4.80 Å and all at 6.88 Å) lies 1.6 meV per Cr or Pu atom higher. An order that turns over less often, as with two layers up and two down, or unevenly, as with one spin in four, lies closer to parallel spins, at +1.5 meV per Cr or Pu atom with the full k-points, but isn't counted as the best other state. The list leaves out further states, from +3.0 up."]}}